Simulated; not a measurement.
{"material": "amorphous SiO₂/largely crystalline HfO₂ with an oxide layer of 75% Pa and 25% B", "family": "dipole layers between amorphous silica and largely crystalline hafnia", "design": {"dopant": "B", "codopant": "Pa", "share": 75}, "added_cations_1e14_per_cm2": {"B": 1.81, "Pa": 5.44}, "method": "Learned potentials made this structure. NEP89 quenched the two films, and PET-MAD relaxed them, and then, with every mass set to 25 u, melted the middle of the stack at 5000 K, held it at 3200 K for 4.5 ps, cooled it to 1400 K in 9 ps and then to 100 K, and relaxed it. r²SCAN at 500 eV (PAW, Γ point, dipole correction) then relaxed it for up to 12 steps, towards 0.12 eV/Å. Atoms tagged 0 stayed where the potentials put them, and those tagged 2 moved as one body. The undoped stacks' and crystalline oxides' values were calculated beforehand in the DFT code, with the same PAW files. A threshold shift is the vacuum step of a blank, which is the same stack with a layer of HfO₂, less this stack's.", "check_against_measurements": "This method missed its check: for six elements, differences between mean shifts were 0.32 V off, where 0.25 was allowed and predicting no change gives 0.44. That supports a large change's direction, and not its size. The other quantities are unchecked. No measured shift was compared for B. No measured shift was compared for Pa.", "limits": "There is no silicon channel, gate metal or fixed charge, and the layer was put at the interface by hand. The potentials have no explicit long-range electrostatics. PET-MAD's energies favour large dipoles more than r²SCAN's do, so it probably exaggerates differences between layers. The slab's free faces can set its gap. The melt's height is fixed by an assumed volume for each oxide, which the added thickness mostly repeats.", "note": "This is one small glass. Its step scatters from glass to glass by 0.6 to 1.2 V, depending on the layer, so only the mean of many is a prediction. A state's shares are as the DFT code divides it among the atoms, and another division would give other shares.", "zero_of_the_shifts": "The blank only adds HfO₂ to HfO₂, which should shift nothing, yet its vacuum step lies 0.26 ± 0.05 V from that of the stack with no layer, for an unknown cause. So the zero of these shifts is unsure by about that much, and those from the blank were mostly more negative than the measured ones. This layer's mean shift is negative from the blank and positive from the stack with no layer, so the calculation doesn't show which way it moves a threshold.", "threshold_shift_of_all_cells_V": {"mean": -0.244, "standard_error": 0.064, "cells": 126, "mean_from_the_stack_with_no_layer": 0.022}, "r2SCAN": {"vacuum_step_hafnia_less_silica_eV": -1.913, "slab_gap_eV": 3.01, "highest_filled_state_shares": {"Si": 0.03, "O": 0.94, "Hf": 0.01, "Pa": 0.02, "B": 0.0}, "lowest_empty_state_shares": {"Si": 0.0, "O": 0.1, "Hf": 0.0, "Pa": 0.89, "B": 0.0}, "threshold_shift_V": -0.004, "largest_force_left_eV_per_angstrom": 0.245, "dopants": {"B": {"effective_coordination_number": 2.99, "oxygen_bond_angstrom": 1.371, "share_of_its_oxygens_on_Si": 0.67, "share_of_its_oxygens_on_Hf": 0.17}, "Pa": {"effective_coordination_number": 5.03, "oxygen_bond_angstrom": 2.156, "share_of_its_oxygens_on_Si": 0.32, "share_of_its_oxygens_on_Hf": 0.65}}, "Si_O_Si_bridges": 41, "oxygens_on_one_Si": 15, "O_O_bonds": 0}, "structure_from_the_learned_potentials": {"cell_angstrom": [10.5, 10.5, 29.0], "elements": "Si Si O O Si O Si O O O O O Si O O O Si O O O O Si O O Si O O O O O Si O O O O O O Si O O Si O O O Si O O O O O O Si O Si O O O Si O Si Si O Si Si Si Si Si O Si O Si O O O O Hf O Hf O O Hf O O Hf Hf Hf O Hf Hf O Hf O O O O O O O O Hf Hf O O O Hf Hf O Hf O O O O O Hf O O Hf Hf O O O Hf O O O O O Hf O O O Hf Hf O O O O Hf Hf Hf O O O O Pa O O O O Pa O O Pa Pa Pa O O O B O B O O O O O Pa O O O", "tags": "11101100101010010100111100111001100011101110011100100000011110100000011022212222111112112111122221212221221222112112221111211121112221221121212111111111111111111111111111", "positions_angstrom": [[0.523, 7.651, 10.574], [1.379, 4.765, 11.128], [9.669, 7.845, 9.665], [8.092, 8.083, 7.544], [0.178, 2.633, 8.922], [0.264, 8.112, 12.133], [3.524, 4.917, 7.569], [3.116, 3.634, 6.625], [8.012, 10.004, 10.666], [4.098, 6.416, 5.077], [3.816, 2.333, 13.332], [0.769, 2.7, 5.648], [8.601, 1.02, 10.472], [2.774, 8.664, 6.047], [2.64, 6.227, 7.21], [3.621, 0.25, 10.649], [5.498, 5.743, 5.71], [0.599, 3.698, 10.07], [1.29, 6.825, 5.122], [4.812, 10.078, 5.641], [7.083, 7.492, 10.296], [4.214, 4.746, 10.479], [1.298, 7.718, 15.241], [2.295, 0.087, 12.99], [6.309, 0.128, 5.836], [5.06, 5.32, 7.216], [3.819, 8.6, 13.877], [3.003, 5.558, 11.218], [3.503, 4.424, 9.068], [6.863, 2.955, 7.279], [2.055, 2.389, 6.604], [1.899, 8.512, 10.308], [5.649, 9.577, 9.558], [10.346, 6.828, 7.463], [1.585, 2.335, 8.162], [8.13, 5.674, 8.557], [5.745, 9.008, 12.042], [5.252, 2.318, 14.11], [5.082, 1.677, 8.953], [6.619, 6.899, 5.653], [8.068, 2.449, 13.227], [10.014, 1.318, 9.69], [8.235, 5.249, 11.169], [3.594, 10.123, 8.076], [2.75, 7.057, 5.816], [7.565, 1.844, 9.548], [5.735, 5.296, 10.189], [9.376, 0.641, 16.434], [6.418, 1.572, 5.076], [9.166, 7.465, 5.222], [5.528, 0.76, 14.521], [3.431, 10.082, 6.47], [10.021, 4.987, 5.711], [7.791, 7.989, 5.936], [2.642, 0.963, 6.106], [6.151, 4.342, 5.102], [6.517, 0.387, 7.42], [6.682, 9.028, 10.686], [0.816, 6.1, 10.32], [4.487, 0.196, 9.286], [1.654, 0.34, 14.449], [9.66, 3.036, 7.631], [7.248, 5.891, 10.036], [9.029, 7.041, 8.383], [10.364, 6.546, 5.852], [6.956, 3.012, 5.646], [6.589, 1.735, 8.306], [8.534, 3.008, 5.249], [9.867, 3.431, 6.057], [0.268, 5.038, 12.433], [9.117, 5.234, 12.532], [7.341, 9.453, 5.383], [5.756, 7.346, 23.918], [8.149, 9.095, 21.91], [2.949, 0.346, 23.865], [0.576, 7.073, 17.21], [5.428, 2.096, 22.107], [9.566, 0.342, 22.396], [5.756, 0.346, 23.918], [2.899, 9.097, 21.908], [9.544, 4.097, 17.656], [8.164, 2.649, 17.868], [0.521, 5.372, 18.442], [4.874, 2.843, 18.89], [3.198, 8.167, 15.887], [6.9, 9.095, 23.495], [8.384, 5.617, 17.464], [7.939, 2.277, 19.753], [4.314, 7.346, 22.391], [0.702, 1.624, 18.004], [2.386, 9.042, 19.778], [6.638, 3.867, 19.847], [7.482, 9.653, 17.909], [5.428, 5.595, 22.106], [2.898, 2.097, 21.909], [0.507, 0.343, 23.921], [2.898, 5.599, 21.909], [8.657, 1.698, 11.932], [8.197, 3.847, 23.87], [5.706, 5.679, 19.758], [1.652, 5.593, 23.496], [5.756, 3.847, 23.92], [0.177, 9.094, 22.108], [9.677, 3.381, 19.888], [6.901, 5.595, 23.496], [1.652, 2.094, 23.496], [8.01, 9.38, 13.617], [6.901, 2.095, 23.496], [0.506, 3.844, 23.924], [2.947, 3.846, 23.864], [4.842, 4.76, 18.012], [2.437, 3.665, 16.593], [8.148, 2.097, 21.912], [4.049, 4.95, 16.052], [6.107, 1.299, 19.413], [2.948, 7.346, 23.867], [9.564, 7.344, 22.396], [4.315, 3.847, 22.392], [2.901, 2.307, 18.979], [9.514, 7.996, 18.739], [2.703, 5.08, 14.458], [7.81, 7.521, 17.47], [0.176, 5.594, 22.109], [9.556, 8.278, 16.353], [4.192, 4.119, 20.345], [4.148, 6.947, 20.233], [0.176, 2.094, 22.111], [2.47, 1.703, 16.974], [1.515, 3.934, 20.599], [5.105, 3.464, 15.255], [0.508, 7.344, 23.921], [1.653, 9.092, 23.495], [9.564, 3.843, 22.397], [0.184, 10.21, 14.305], [8.198, 7.346, 23.87], [8.198, 0.344, 23.868], [1.411, 0.15, 20.236], [5.534, 10.304, 18.062], [4.316, 0.347, 22.393], [1.045, 2.099, 19.965], [5.427, 9.097, 22.105], [6.533, 7.18, 18.917], [8.148, 5.598, 21.911], [2.637, 6.703, 17.342], [2.337, 5.509, 19.661], [4.556, 6.743, 15.528], [4.537, 1.472, 17.313], [4.185, 9.692, 19.309], [9.321, 0.651, 20.048], [9.814, 8.314, 14.106], [2.069, 3.458, 12.176], [8.403, 1.61, 14.565], [6.12, 9.186, 14.467], [1.03, 4.069, 14.633], [9.762, 10.032, 18.17], [7.087, 7.785, 15.591], [1.365, 9.006, 17.938], [8.827, 3.877, 13.385], [9.201, 1.744, 15.667], [4.342, 3.381, 11.329], [3.387, 3.05, 12.255], [4.902, 9.263, 16.452], [9.83, 2.966, 15.896], [1.555, 1.906, 14.915], [2.502, 10.346, 15.767], [1.442, 7.314, 20.154], [3.22, 9.098, 11.884], [8.835, 6.489, 13.477], [0.134, 5.383, 15.973], [6.489, 2.71, 13.126]]}, "structure_after_r2SCAN": {"cell_angstrom": [10.5, 10.5, 29.0], "elements": "Si Si O O Si O Si O O O O O Si O O O Si O O O O Si O O Si O O O O O Si O O O O O O Si O O Si O O O Si O O O O O O Si O Si O O O Si O Si Si O Si Si Si Si Si O Si O Si O O O O Hf O Hf O O Hf O O Hf Hf Hf O Hf Hf O Hf O O O O O O O O Hf Hf O O O Hf Hf O Hf O O O O O Hf O O Hf Hf O O O Hf O O O O O Hf O O O Hf Hf O O O O Hf Hf Hf O O O O Pa O O O O Pa O O Pa Pa Pa O O O B O B O O O O O Pa O O O", "tags": "11101100101010010100111100111001100011101110011100100000011110100000011022212222111112112111122221212221221222112112221111211121112221221121212111111111111111111111111111", "positions_angstrom": [[0.626, 7.46, 10.441], [1.33, 4.593, 11.086], [9.72, 7.785, 9.681], [8.092, 8.083, 7.544], [0.149, 2.531, 8.88], [0.624, 7.912, 12.03], [3.524, 4.917, 7.569], [3.116, 3.634, 6.625], [7.99, 9.931, 10.609], [4.098, 6.416, 5.077], [3.795, 2.113, 13.182], [0.769, 2.7, 5.648], [8.637, 0.919, 10.376], [2.774, 8.664, 6.047], [2.64, 6.227, 7.21], [3.668, -0.025, 10.67], [5.498, 5.743, 5.71], [0.497, 3.512, 10.108], [1.29, 6.825, 5.122], [4.812, 10.078, 5.641], [7.176, 7.405, 10.285], [4.174, 4.735, 10.48], [1.157, 7.593, 15.135], [2.394, -0.251, 12.989], [6.309, 0.128, 5.836], [5.06, 5.32, 7.216], [3.804, 8.125, 13.723], [2.96, 5.518, 11.256], [3.458, 4.425, 9.071], [6.863, 2.955, 7.279], [2.055, 2.389, 6.604], [2.015, 8.248, 10.05], [5.682, 9.452, 9.451], [10.346, 6.828, 7.463], [1.585, 2.335, 8.162], [8.13, 5.674, 8.557], [5.713, 8.822, 11.923], [5.264, 1.99, 13.889], [5.114, 1.596, 9.034], [6.619, 6.899, 5.653], [8.052, 2.259, 13.078], [10.022, 1.138, 9.536], [8.162, 4.987, 11.041], [3.594, 10.123, 8.076], [2.75, 7.057, 5.816], [7.601, 1.82, 9.53], [5.673, 5.328, 10.171], [9.313, 0.313, 16.188], [6.418, 1.572, 5.076], [9.166, 7.465, 5.222], [5.487, 0.448, 14.343], [3.431, 10.082, 6.47], [10.021, 4.987, 5.711], [7.791, 7.989, 5.936], [2.642, 0.963, 6.106], [6.151, 4.342, 5.102], [6.517, 0.387, 7.42], [6.69, 8.926, 10.595], [0.78, 5.891, 10.204], [4.517, 0.096, 9.297], [1.56, 0.074, 14.326], [9.66, 3.036, 7.631], [7.226, 5.804, 9.984], [9.029, 7.041, 8.383], [10.364, 6.546, 5.852], [6.956, 3.012, 5.646], [6.589, 1.735, 8.306], [8.534, 3.008, 5.249], [9.867, 3.431, 6.057], [0.2, 4.852, 12.368], [9.042, 5.041, 12.389], [7.341, 9.453, 5.383], [5.272, 6.921, 23.73], [7.664, 8.67, 21.722], [2.464, -0.08, 23.677], [0.27, 6.811, 17.032], [4.943, 1.671, 21.918], [9.081, -0.083, 22.208], [5.271, -0.078, 23.73], [2.415, 8.672, 21.72], [9.191, 3.611, 17.722], [7.932, 1.998, 17.738], [0.248, 4.961, 18.048], [4.525, 2.423, 18.788], [3.093, 7.776, 15.757], [6.416, 8.67, 23.307], [8.073, 5.099, 17.215], [7.532, 1.788, 19.624], [3.83, 6.921, 22.203], [0.34, 1.394, 17.965], [2.003, 8.57, 19.518], [6.244, 3.415, 19.646], [7.152, 9.257, 17.64], [4.943, 5.17, 21.918], [2.414, 1.672, 21.72], [0.022, -0.082, 23.733], [2.414, 5.174, 21.721], [8.823, 1.581, 11.84], [7.712, 3.422, 23.682], [5.355, 5.264, 19.615], [1.168, 5.168, 23.308], [5.271, 3.422, 23.731], [-0.308, 8.67, 21.92], [9.121, 3.099, 19.828], [6.417, 5.17, 23.308], [1.167, 1.669, 23.308], [7.979, 9.113, 13.596], [6.416, 1.67, 23.308], [0.022, 3.419, 23.736], [2.463, 3.421, 23.676], [4.488, 4.352, 17.893], [2.269, 3.314, 16.499], [7.664, 1.672, 21.723], [3.975, 4.382, 15.864], [5.716, 0.831, 19.288], [2.464, 6.921, 23.679], [9.08, 6.918, 22.208], [3.831, 3.422, 22.204], [2.616, 1.734, 18.922], [9.125, 7.538, 18.401], [2.618, 4.701, 14.368], [7.495, 7.01, 17.207], [-0.308, 5.169, 21.921], [9.246, 7.931, 16.068], [3.766, 3.726, 20.166], [3.752, 6.554, 20.048], [-0.309, 1.669, 21.923], [2.133, 1.35, 16.907], [1.082, 3.553, 20.282], [5.253, 3.117, 15.06], [0.024, 6.919, 23.733], [1.168, 8.668, 23.307], [9.08, 3.418, 22.209], [0.095, 10.013, 13.996], [7.713, 6.921, 23.682], [7.713, -0.081, 23.68], [1.11, -0.316, 20.133], [5.194, 9.957, 17.81], [3.831, -0.078, 22.205], [0.776, 1.61, 19.908], [4.942, 8.672, 21.917], [6.212, 6.684, 18.664], [7.664, 5.173, 21.723], [2.284, 6.774, 17.456], [1.973, 5.123, 19.444], [4.33, 6.265, 15.681], [4.242, 1.184, 17.121], [3.755, 9.251, 18.885], [8.927, 0.215, 19.934], [9.808, 8.085, 13.95], [2.059, 3.308, 12.072], [8.326, 1.448, 14.434], [6.022, 8.86, 14.233], [0.857, 3.8, 14.512], [9.302, 9.7, 17.962], [6.794, 7.346, 15.328], [0.778, 8.847, 17.838], [8.717, 3.735, 13.312], [9.107, 1.49, 15.544], [4.347, 3.363, 11.306], [3.38, 2.923, 12.167], [4.717, 8.95, 16.162], [9.708, 2.714, 15.885], [1.419, 1.643, 14.752], [2.252, 10.066, 15.727], [0.988, 6.875, 19.918], [3.129, 8.765, 11.763], [8.742, 6.398, 13.152], [0.031, 5.338, 15.482], [6.47, 2.346, 12.841]]}, "run_times": ["melt and quench of 2 cells with the learned potential PET-MAD, 64 runs (170 atoms): 2,174 to 5,826 s each on 4 vCPUs (AMD EPYC, Intel Xeon).", "r²SCAN relaxation, 128 runs (170 atoms): 224 to 2,794 s each on 16 vCPUs (AMD EPYC, Intel Xeon).", "HSE06 single point, 4 runs (170 atoms): 547 to 1,471 s each on 16 vCPUs (AMD EPYC, Intel Xeon)."]}